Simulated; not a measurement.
{"property": "core-level binding energies and their shifts (XPS)", "surface": "Si(100)-(2×1), with one H on each dimer atom", "species": "CO (carbon monoxide), after a reaction on the surface. Its C is bonded to 2 Si of the surface. It has gone into one of the slab's bonds. Within the slab 1 Si–Si bond opened.", "structure_from": "r²SCAN+rVV10 in our DFT code relaxed it, after a search with a learned potential. That search was for the whole adsorbate and met this product on the way, so other products may lie lower, and the barrier to it wasn't calculated. In that functional it lies at -0.31 eV from the clean slab and the free adsorbate.", "series": ["Core levels of the products of the adsorption of light diatomic gases on Si(100)-(2×1), with one H on each dimer atom, changing the molecule", "Core levels of the products of the adsorption of CO on H-ended (100) faces, changing the semiconductor", "Core levels of the products of the adsorption of CO on H-ended Si, changing the face", "Core levels of the products of the adsorption of CO on the metals, nitrides and oxides that meet in selective deposition, changing the surface", "Core levels of the products of the adsorption of CO on Si(100), changing how the surface is ended"], "slab": "The slab was cut from the bulk crystal, with 7 atomic layers and an H-capped back. The lowest 2 layers and their H are held. Here its cell has 56 Si, 24 H, C and O in all, on 1.18 nm², which makes 0.85 of the added species per nm². This is the flat monohydride, whereas a wafer that was last cleaned in HF is rougher and richer in H.", "definition": "A binding energy is the energy that takes one electron out of that atom's core shell, with the other electrons relaxed and the nuclei held, as in the main line of an X-ray photoelectron spectrum (XPS). It counts from the clean face's vacuum level, with the substrate's own lines held where they are on the clean face, as spectra are aligned in practice. A measured spectrum counts from the sample's Fermi level, and so lies several eV lower, so it's the distances between the lines here, the substrate's included, that compare with one. A shift is this line less the other, so that a positive one is a higher binding energy. Its initial-state part is the change in the depth of the shell's Kohn–Sham level without a hole, and its final-state part is the rest, which is negative where the hole is better screened. Satellites, multiplets and vibrations are left out.", "method": "Plane-wave PAW DFT in VASP 6.6.1, in r²SCAN, HSE06 and PBEsol, all on that one structure, with a cutoff of 450 eV, real-space projectors, Gaussian smearing of 0.05 eV, a shifted 2×2 mesh, and the Coulomb kernel cut off across the vacuum. The PAW files are Si_GW, H, C and O. Each energy is the difference of two self-consistent total energies, with and without the hole (ΔSCF). The hole is spherical and has no spin, and the rest of the core is frozen. The runs have no spin. The electron leaves the slab. Our own classical correction turns the thin slab, with a hole in every cell, into a thick solid with one hole. It treats the hole as a charge in a layered dielectric (after Komsa and Pasquarello, Phys. Rev. Lett. 110, 095505, 2013), whose permittivity is the slab's own answer to a field in r²SCAN. With a hole the bands' fillings are held, with few or no empty bands, so VASP's warnings of too few bands and of their order are expected. The energy is minimised until a step gains under 3 meV, or for at most 16 steps (twice, if those still gain over 30), in PBEsol from the ground state's orbitals, and then in each other functional from the last one's. That aims at the state which grows out of the ground state, though where the hole pulls an empty level down, electrons can drift into it. HSE06 took one point of that mesh, plus r²SCAN's change from there to the whole mesh. Charges are Bader's, from critic2, and count the hole's own. They're only a rough guide to a shift, since a hole makes its atom's basin swell, and the border between two atoms of one element moves easily. So a species' gain of Bader electrons overstates what the hole draws from the slab, most of all where its atom is bonded to the surface. A bond here is a distance within about 0.4 Å of the sum of two covalent radii.", "scale": "The calculation gives only differences, so each functional is made to match one measured line of each element, which no shift depends on: C 1s at 290.84 eV in CH4 gas (as given by Wang and Chong, 2025); O 1s at 539.9 eV in H2O gas (as given by Ozaki et al., 2016); Si 2p3/2 at 107.1 eV in SiH4 gas (our estimate from the 107.3 eV that Ozaki et al., 2016 give for Si 2p, which we take for the doublet's centre).", "known_errors": "Our lab check was on bare and ended faces of Si, Ge, diamond and SiC, small organic molecules on Si and Ge, and bare III–V faces. r²SCAN missed 31 measured shifts between two lines of one element in one sample by 0.12 eV on average, or 25% of their mean size (HSE06 by 0.12 eV and PBEsol by 0.14 eV), and by 0.6 at most, and had the right sign in 24 of the 25 of 0.2 eV or more. It missed 6 distances between lines of unlike elements by 0.17 eV on average, or 0.06% (HSE06 by 0.16 eV and PBEsol by 0.24 eV), and by 0.3 at most. In a change of those from one species or surface to another it missed by 0.23 eV, or 25% of the changes' mean size. That met our own marks. On the molecules by which we chose the PAW files, r²SCAN's shifts differed on average from those of all-electron PySCF, whose whole core relaxes, by 0.05 eV for C (1%; 10 molecules; 0.03 eV in the final-state part alone), 0.03 eV for O (2%; 8 molecules; 0.05 eV in the final-state part alone) and 0.18 eV for Si (7%; 6 molecules; 0.11 eV in the final-state part alone). In tests on a few insulators and semiconductors, a line moved by 0.03 eV on average and 0.16 at most with the holes twice as far apart, at the same coverage (21 holes, in PBEsol); by 0.03 eV on average and 0.10 at most with a thicker slab (9 holes, in PBEsol); by 0.01 eV on average and 0.08 at most with a finer k-mesh (15 holes, in PBEsol); by 0.03 eV on average and 0.13 at most with a cutoff of 600 eV and exact projectors (9 holes, in r²SCAN). No shift of a surface species from a free molecule was checked against measurements, and such a one also has the error of the face's vacuum level. The lines are for this coverage, and include the field of the species in the other cells. In three PBEsol tests outside metals, a quarter of the coverage moved a line by 0.14 to 0.37 eV, or 14 to 27% of the species' change to the vacuum level. A line also depends on its structure: bonds 0.02 Å shorter moved one molecule's Hf 4f by 0.22 eV.", "substrate": {"about": "Its own lines are of a hole on one atom near the clean slab's middle, which is only 4 Å under its outermost atoms, moved by their initial-state shifts to the mean of that element's atoms there.", "binding_energy_eV": {"Si 2p3/2": {"r²SCAN": 103.85, "HSE06": 103.91, "PBEsol": 103.99}}, "standard_deviation_of_those_atoms'_levels_in_r²SCAN_eV": {"Si": 0.17}, "electronic_permittivity_in_the_slab's_middle_in_r²SCAN": 11.3, "change_of_the_vacuum_level_from_the_clean_face's_in_r²SCAN_eV": 0.45}, "lines": [{"line": "C 1s", "atom": "C1", "which_is": "C in CO, bonded to O, and to 2 Si of the surface", "atoms_like_it_with_itself": 1, "bond_lengths_ang": {"O": [1.21], "surface Si": [1.96, 1.96]}, "height_over_the_clean_face's_outermost_heavy_atom_ang": 1.1, "doubt": "Its energy was slow to settle, probably as electrons drifted into a level that the hole pulls down. So every functional's value may include some or all of that transfer, and a measured line may be split, or lie higher. ", "binding_energy_eV": {"r²SCAN": 290.2, "HSE06": 290.41, "PBEsol": 290.26}, "shifts": [{"from": "free CO's C bonded to O", "eV": {"r²SCAN": -6.14, "HSE06": -6.1, "PBEsol": -6.12}, "initial-state_part_in_r²SCAN_eV": -0.55, "final-state_part_in_r²SCAN_eV": -5.59}], "in_r²SCAN": {"bader_charge_without_and_with_the_hole_e": [-0.15, -0.6], "species'_gain_of_bader_electrons_with_the_hole": 0.77, "correction_for_the_hole's_images_already_included_eV": 2.37}}, {"line": "O 1s", "atom": "O2", "which_is": "O in CO, bonded to C", "atoms_like_it_with_itself": 1, "bond_lengths_ang": {"C": [1.21]}, "height_over_the_clean_face's_outermost_heavy_atom_ang": 2.3, "doubt": "Its energy was slow to settle, probably as electrons drifted into a level that the hole pulls down. So every functional's value may include some or all of that transfer, and a measured line may be split, or lie higher. ", "binding_energy_eV": {"r²SCAN": 535.54, "HSE06": 535.56, "PBEsol": 535.59}, "shifts": [{"from": "free CO's O bonded to C", "eV": {"r²SCAN": -7.11, "HSE06": -7.05, "PBEsol": -7.15}, "initial-state_part_in_r²SCAN_eV": -2.35, "final-state_part_in_r²SCAN_eV": -4.76}], "in_r²SCAN": {"bader_charge_without_and_with_the_hole_e": [-1.09, -0.68], "species'_gain_of_bader_electrons_with_the_hole": 0.74, "correction_for_the_hole's_images_already_included_eV": 2.45}}, {"line": "Si 2p3/2", "atom": "Si3", "which_is": "surface Si bonded to H and 2 Si, and to C of the species", "atoms_like_it_with_itself": 2, "bond_lengths_ang": {"H": [1.49], "Si": [2.35, 2.35], "species C": [1.96]}, "height_over_the_clean_face's_outermost_heavy_atom_ang": 0.1, "binding_energy_eV": {"r²SCAN": 104.16, "HSE06": 104.22, "PBEsol": 104.23}, "shifts": [{"from": "the substrate's own line", "eV": {"r²SCAN": 0.31, "HSE06": 0.31, "PBEsol": 0.24}, "initial-state_part_in_r²SCAN_eV": -0.07, "final-state_part_in_r²SCAN_eV": 0.38}], "in_r²SCAN": {"bader_charge_without_and_with_the_hole_e": [1.27, -0.1], "correction_for_the_hole's_images_already_included_eV": 2.35}}], "agreement_of_the_functionals": {"shifts_whose_sign_they_agree_on": 3, "shifts_whose_sign_they_disagree_on": 0, "their_mean_span": "0.07 eV, or 2% of the shifts' mean size"}, "clean_face's_top_atoms'_binding_energies_in_r²SCAN_eV": ["Si bonded to H and 3 Si, 0.0 Å deep: 104.12", "Si bonded to 4 Si, 1.2 Å deep: 103.87"], "structure": {"about": "In Å, with z along the outward normal. The atoms with lines are numbered, and the rest of the species and the slab's nearest atoms follow.", "cell_ang": [[10.872, 0.0, 0.0], [0.0, 10.872, 0.0], [0.0, 0.0, 22.0]], "atoms": ["C1 0.00 0.00 0.00", "O2 0.01 0.01 1.21", "Si3 1.21 -1.21 -0.95", "H 1.97 -1.97 0.09", "Si -1.22 1.21 -0.95", "Si -0.06 -2.67 -2.29", "Si 2.66 0.06 -2.29", "H -1.97 1.97 0.09", "Si -2.67 -0.06 -2.29", "Si 0.05 2.67 -2.29"]}, "run_times": ["the ground state of a slab in VASP, in PBEsol and then r²SCAN, with its answer to a field (82 atoms): 531 s on 16 vCPUs (AMD EPYC).", "the ground state of a slab in VASP, in PBEsol and then r²SCAN and then HSE06 (82 atoms): 375 s on 16 vCPUs (Intel Xeon).", "a core hole of a slab in VASP, in PBEsol and then r²SCAN, 3 runs (82 atoms): 223 to 377 s each on 16 vCPUs (AMD EPYC, Intel Xeon).", "a core hole of a slab in VASP, in PBEsol and then r²SCAN and then HSE06, 3 runs (82 atoms): 319 to 377 s each on 16 vCPUs (AMD EPYC)."]}